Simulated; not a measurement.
{"formula": "CuC2N3", "space_group": "Cmcm", "property": "shifts of the vibrations at Γ with pressure", "method": {"name": "harmonic modes at Γ, from force constants by displacements in r²SCAN+rVV10, in cells with 2% less and more volume, with the shape and atoms relaxed", "program": "The DFT code, with our own scripts for the modes and their slopes", "known_error": "In our tests on 14 insulators without moments, half of 62 measured slopes, all under 10 cm⁻¹ per GPa, were met within 0.4, and nine in ten within 1.1."}, "notes": ["A Grüneisen parameter is −d ln ν/d ln V, and a slope is that times the frequency over the bulk modulus, both at zero pressure and 0 K.", "Under 50 cm⁻¹ neither a Grüneisen parameter nor a slope counts as a value, since a small error in the forces can change them much.", "In our tests, two codes' Grüneisen parameters differed by up to 0.15 for lines above 170 cm⁻¹, and mostly by up to 0.4 for those from 90 to 150, and none under 90 was compared. For a line near 90 cm⁻¹ that pressure softens fast, they were −5.9 and −4.4.", "Polar modes are taken at their transverse frequencies.", "The remaining notes are on the crystal's structure and ground state.", "The gap in r²SCAN+rVV10 is typically 20 to 30% too narrow, by our tests."], "caution": "Some of these results are doubtful; see the notes after them.", "structure": {"cell": {"a": 3.37, "b": 5.791, "c": 15.611}, "sites": [["Cu", "4a", 0, 0, 0], ["C", "8f", 0, 0.1842, 0.1767], ["N", "4c", 0, 0.2846, 0.25], ["N", "8f", 0, 0.1197, 0.1059]], "relaxed_in": "r²SCAN+rVV10", "starting_structure": "a calculated one from the Materials Cloud three-dimensional crystals database, as copied in the data set Massive Atomic Diversity"}, "values": {"highest_mode_slope_cm-1_per_GPa": 4.2, "highest_mode_gruneisen_parameter": 0.03, "least_gruneisen_parameter_of_modes_from_50_cm-1": -0.65, "modes": [{"frequency_cm-1": 15, "symmetry": "B1g", "allowed_in": "Raman", "gruneisen_parameter": null, "slope_cm-1_per_GPa": null, "kinetic_energy_and_motion": "N 65%, C 35%; shifts C₂N₃ groups"}, {"frequency_cm-1": 21, "symmetry": "Au", "allowed_in": "neither Raman nor infrared", "gruneisen_parameter": null, "slope_cm-1_per_GPa": null, "kinetic_energy_and_motion": "Cu 73%, N 23%"}, {"frequency_cm-1": 43, "symmetry": "B1u", "allowed_in": "infrared", "gruneisen_parameter": null, "slope_cm-1_per_GPa": null, "kinetic_energy_and_motion": "Cu 78%, N 18%"}, {"frequency_cm-1": 52, "symmetry": "B3u", "allowed_in": "infrared", "gruneisen_parameter": 0.4, "slope_cm-1_per_GPa": 1.0, "kinetic_energy_and_motion": "N 60%, Cu 27%"}, {"frequency_cm-1": 93, "symmetry": "B2g", "allowed_in": "Raman", "gruneisen_parameter": -0.1, "slope_cm-1_per_GPa": -0.7, "kinetic_energy_and_motion": "N 83%, C 17%; turns C₂N₃ groups"}, {"frequency_cm-1": 97, "symmetry": "B2u", "allowed_in": "infrared", "gruneisen_parameter": -0.1, "slope_cm-1_per_GPa": -0.3, "kinetic_energy_and_motion": "Cu 61%, N 23%, C 16%"}, {"frequency_cm-1": 117, "symmetry": "Ag", "allowed_in": "Raman", "gruneisen_parameter": 0.7, "slope_cm-1_per_GPa": 4.4, "kinetic_energy_and_motion": "N 70%, C 30%; shifts C₂N₃ groups"}, {"frequency_cm-1": 117, "symmetry": "B1g", "allowed_in": "Raman", "gruneisen_parameter": 0.1, "slope_cm-1_per_GPa": 0.4, "kinetic_energy_and_motion": "N 99%; turns C₂N₃ groups"}, {"frequency_cm-1": 127, "symmetry": "B3g", "allowed_in": "Raman", "gruneisen_parameter": 0.4, "slope_cm-1_per_GPa": 2.5, "kinetic_energy_and_motion": "N 82%, C 18%; turns C₂N₃ groups"}, {"frequency_cm-1": 182, "symmetry": "Au", "allowed_in": "neither Raman nor infrared", "gruneisen_parameter": -0.65, "slope_cm-1_per_GPa": -6.3, "kinetic_energy_and_motion": "N 60%, Cu 27%; turns C₂N₃ groups"}, {"frequency_cm-1": 189, "symmetry": "B3u", "allowed_in": "infrared", "gruneisen_parameter": -0.57, "slope_cm-1_per_GPa": -5.8, "kinetic_energy_and_motion": "N 69%, Cu 24%"}, {"frequency_cm-1": 197, "symmetry": "B1u", "allowed_in": "infrared", "gruneisen_parameter": -0.58, "slope_cm-1_per_GPa": -6.2, "kinetic_energy_and_motion": "N 64%, Cu 21%, C 15%; turns C₂N₃ groups"}, {"frequency_cm-1": 245, "symmetry": "B2u", "allowed_in": "infrared", "gruneisen_parameter": -0.03, "slope_cm-1_per_GPa": -0.4, "kinetic_energy_and_motion": "N 76%, Cu 21%; bends C₂N₃ groups"}, {"frequency_cm-1": 254, "symmetry": "Ag", "allowed_in": "Raman", "gruneisen_parameter": 0.12, "slope_cm-1_per_GPa": 1.6, "kinetic_energy_and_motion": "N 81%, C 19%; bends C₂N₃ groups"}, {"frequency_cm-1": 360, "symmetry": "B3g", "allowed_in": "Raman", "gruneisen_parameter": 0.06, "slope_cm-1_per_GPa": 1.1, "kinetic_energy_and_motion": "N 64%, C 36%; shifts C₂N₃ groups"}, {"frequency_cm-1": 363, "symmetry": "B2u", "allowed_in": "infrared", "gruneisen_parameter": -0.01, "slope_cm-1_per_GPa": -0.3, "kinetic_energy_and_motion": "Cu 63%, N 20%, C 17%"}, {"frequency_cm-1": 458, "symmetry": "B1g", "allowed_in": "Raman", "gruneisen_parameter": -0.03, "slope_cm-1_per_GPa": -0.8, "kinetic_energy_and_motion": "C 64%, N 36%; bends C₂N₃ groups"}, {"frequency_cm-1": 458, "symmetry": "B3u", "allowed_in": "infrared", "gruneisen_parameter": -0.03, "slope_cm-1_per_GPa": -0.8, "kinetic_energy_and_motion": "C 62%, N 38%; bends C₂N₃ groups"}, {"frequency_cm-1": 479, "symmetry": "B1u", "allowed_in": "infrared", "gruneisen_parameter": -0.19, "slope_cm-1_per_GPa": -4.9, "kinetic_energy_and_motion": "C 79%, N 21%; bends C₂N₃ groups"}, {"frequency_cm-1": 479, "symmetry": "B3g", "allowed_in": "Raman", "gruneisen_parameter": -0.15, "slope_cm-1_per_GPa": -3.9, "kinetic_energy_and_motion": "C 81%, N 19%; bends C₂N₃ groups"}, {"frequency_cm-1": 491, "symmetry": "B1u", "allowed_in": "infrared", "gruneisen_parameter": 0.07, "slope_cm-1_per_GPa": 1.7, "kinetic_energy_and_motion": "Cu 51%, N 31%, C 19%; stretches Cu–N"}, {"frequency_cm-1": 498, "symmetry": "B2g", "allowed_in": "Raman", "gruneisen_parameter": -0.11, "slope_cm-1_per_GPa": -2.9, "kinetic_energy_and_motion": "C 83%, N 17%; bends C₂N₃ groups"}, {"frequency_cm-1": 498, "symmetry": "Au", "allowed_in": "neither Raman nor infrared", "gruneisen_parameter": -0.12, "slope_cm-1_per_GPa": -3.1, "kinetic_energy_and_motion": "C 82%, N 18%; bends C₂N₃ groups"}, {"frequency_cm-1": 632, "symmetry": "Ag", "allowed_in": "Raman", "gruneisen_parameter": 0.07, "slope_cm-1_per_GPa": 2.3, "kinetic_energy_and_motion": "C 62%, N 38%; bends C₂N₃ groups"}, {"frequency_cm-1": 640, "symmetry": "B2u", "allowed_in": "infrared", "gruneisen_parameter": 0.08, "slope_cm-1_per_GPa": 2.8, "kinetic_energy_and_motion": "C 58%, N 38%; bends C₂N₃ groups"}, {"frequency_cm-1": 1017, "symmetry": "B2u", "allowed_in": "infrared", "gruneisen_parameter": 0.08, "slope_cm-1_per_GPa": 4.5, "kinetic_energy_and_motion": "N 76%, C 21%; stretches C–N symmetrically"}, {"frequency_cm-1": 1017, "symmetry": "Ag", "allowed_in": "Raman", "gruneisen_parameter": 0.08, "slope_cm-1_per_GPa": 4.5, "kinetic_energy_and_motion": "N 78%, C 22%; stretches C–N symmetrically"}, {"frequency_cm-1": 1467, "symmetry": "B1u", "allowed_in": "infrared", "gruneisen_parameter": -0.01, "slope_cm-1_per_GPa": -0.8, "kinetic_energy_and_motion": "N 98%; stretches C–N antisymmetrically"}, {"frequency_cm-1": 1489, "symmetry": "B3g", "allowed_in": "Raman", "gruneisen_parameter": -0.01, "slope_cm-1_per_GPa": -0.6, "kinetic_energy_and_motion": "N 99%; stretches C–N antisymmetrically"}, {"frequency_cm-1": 2320, "symmetry": "B1u", "allowed_in": "infrared", "gruneisen_parameter": 0.05, "slope_cm-1_per_GPa": 5.7, "kinetic_energy_and_motion": "C 63%, N 37%; stretches C–N"}, {"frequency_cm-1": 2349, "symmetry": "B2u", "allowed_in": "infrared", "gruneisen_parameter": 0.04, "slope_cm-1_per_GPa": 5.6, "kinetic_energy_and_motion": "C 66%, N 34%; stretches C–N"}, {"frequency_cm-1": 2351, "symmetry": "Ag", "allowed_in": "Raman", "gruneisen_parameter": 0.04, "slope_cm-1_per_GPa": 5.7, "kinetic_energy_and_motion": "C 66%, N 34%; stretches C–N"}, {"frequency_cm-1": 2397, "symmetry": "B3g", "allowed_in": "Raman", "gruneisen_parameter": 0.03, "slope_cm-1_per_GPa": 4.2, "kinetic_energy_and_motion": "C 63%, N 37%; stretches C–N"}], "bulk_modulus_GPa": 19, "percent_change_of_axes_for_1_percent_of_volume": {"a": 0.52, "b": 0.38, "c": 0.1}}, "ground_state": {"method": "r²SCAN+rVV10", "program": "dft", "energy_above_hull_meV_per_atom": 346, "magnetic_order": "none"}, "notes_on_the_results": {"notes": ["The lowest frequency is too near zero to tell whether the crystal would distort, since for such a vibration a real one under 20 cm⁻¹ can't be told from an imaginary one.", "In its harmonic spectrum, by frozen waves, a mode at Γ or on the zone's boundary is too soft, beside the calculation's noise, to be sure of its frequency or that it's real."]}, "run_times": {"this_property": ["r²SCAN+rVV10 relaxation in a fixed cell, 8 runs (12 atoms, 288 k-points): from 8 s (1 step) to 18 s (6 steps) on 16 vCPUs (AMD EPYC), summing to 93 s.", "r²SCAN+rVV10 finite-difference Γ-point phonons with their ground state, 2 runs (12 atoms, 128 k-points): 43 to 63 s each on 16 vCPUs (AMD EPYC).", "r²SCAN+rVV10 finite-difference Γ-point phonons with their ground state (12 atoms, 128 k-points): 36 s on 16 vCPUs (AMD EPYC).", "Together these used 63 vCPU-minutes."]}}